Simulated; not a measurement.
{"what": "The passage of one Cd atom through graphene with a divacancy whose 4 rim atoms are replaced by O.", "series": ["Metals through graphene with a divacancy whose 4 rim atoms are replaced by O (the metal changes)", "Cd through openings in graphene (the opening changes)"], "method": "Plane-wave PAW DFT in our DFT code, with a smooth cutoff about 540 eV, Gaussian smearing of 0.05 eV, a dipole correction and a search for lower electronic states at each minimum and top. Structures, and every value that names no other method, are from r²SCAN+rVV10 on a shifted 2×2 k-mesh, at its own lattice constant. The values of HSE06+rVV10, rev-vdW-DF2, RPBE are single points at those structures, and not their own minima or saddles. HSE06's rVV10 has our DFT code's own fitted damping. RPBE has no dispersion. Each value under energies includes the change that r²SCAN+rVV10 gave on a shifted 4×4 k-mesh. The periodic cell is neutral, with one guest, and the sheet free-standing, with no substrate, metal film or field. Energies are static, with no zero-point or thermal terms, and with collinear spin and no spin–orbit coupling.", "search": "The learned potential PET-MAD-S 1.6 proposed the structures: it dropped the atom on up to ten spots of each face (or of one, where they're alike) and put it at 16 random places in the sheet, all within 2.5 Å of the defect's middle, and relaxed 9 ways through, of which 2 had their minima relaxed in DFT. The minima and tops given here were then relaxed in r²SCAN+rVV10, with every atom free and the cell fixed, the tops by a climbing elastic band. The atom was also dropped into the widest channel in r²SCAN+rVV10 itself. The path is the lowest over all those hops, which may be joined through copies by symmetry. Hops that looked far lower than the highest weren't climbed. No path was tried on which the atom stays behind in place of one of the sheet's, so a lower route may exist.", "lab_check": "The barriers are unchecked, as we found no measured one for a metal's passage through a known opening. Against related measurements, mostly on supported sheets or bulk crystals, r²SCAN+rVV10 missed two of our marks. Taking a top under the free atom's energy plus 0.3 eV as passable, it gave 4 of 5 reported outcomes (3 of them inferred with DFT's help), but not the only one that was blocked, Au at bilayer silica. For K on graphene it gave a binding 46% (0.46 eV) stronger, and a height just over 7% lower, than those on graphite, against marks of 25% and 7%. It met our marks on 6 bond lengths in graphene's holes (1.2% off on average; 4 are EXAFS fits of N-doped carbon powders) and on adatoms' sites and magnetism (5 of 6 right, but not Co's site).", "known_errors": "The search can miss a lower path or minimum. A second one, with other random starts and twice the effort, moved 5 of 58 random cases' barriers by over 0.1 eV: one down by 0.4 eV (53%), and four up by 8 to 14%. Another learned potential led DFT to a barrier over 0.1 eV lower in 2 of 27 (by 4 to 5%), and to such a deeper minimum in 1 of 28 (by 7% of its binding). Cells about twice as large moved 10 barriers by 0.05 eV on average (1.5% of their mean, but 45% of the smallest), and their binding energies by up to 7%, though the cases that depend most on the k-mesh weren't among them. In 4 cases VASP, on the same structures, differed by up to 0.02 eV in the barrier (at most 8%) and up to 0.13 eV in the binding energy (29% of that one).", "definitions": "A minimum counts if the guest has pulled none of the sheet's atoms from its place and lies within 3.3 Å of the defect's axis, or else only where no other was found. A landing is the lowest such one that an atom dropped from that side relaxed into, which can lie within the sheet, or at which the proposed paths stopped at over 0.5 Å from the middle on that side, if the way from there has the same top. A barrier is the path's top over that landing, so it leaves out the energy to get away again afterwards. The binding energy is the free atom's and the empty sheet's, less that of the deepest minimum that counts, which needn't lie on the path. A height is over the sheet's middle plane, as that lies about the atom. The solid metal is hcp Cd.", "empty_sheet": {"cell": "C66O4", "unstrained_lattice_constant_A": 2.455, "faces_are_alike": true, "widest_straight_channel_radius_to_the_nuclei_A": 1.9, "buckling_A": 0.01, "cell_moment_muB": {"r²SCAN+rVV10": 0.0, "HSE06+rVV10": 0.0, "rev-vdW-DF2": 0.0, "RPBE": 0.0}, "work_function_of_the_upper_face_eV": 3.96, "about": "This is the lowest form that was found from starts near the plain cut. One whose atoms have hopped to other sites could be lower.", "largest_move_as_the_opening_relaxed_A": 0.1}, "free_atom_moment_muB": {"r²SCAN+rVV10": 0.0, "HSE06+rVV10": 0.0, "rev-vdW-DF2": 0.0, "RPBE": 0.0}, "energies": {"barrier_from_above_eV": {"r²SCAN+rVV10": 2.74, "HSE06+rVV10": 3.09, "rev-vdW-DF2": 2.91, "RPBE": 2.91}, "binding_energy_eV": {"r²SCAN+rVV10": 0.19, "HSE06+rVV10": 0.17, "rev-vdW-DF2": 0.14, "RPBE": -0.17}, "top_over_the_free_atom_eV": {"r²SCAN+rVV10": 2.55, "HSE06+rVV10": 2.92, "rev-vdW-DF2": 2.77, "RPBE": 3.08}, "deepest_minimum_over_the_solid_metal_eV": {"r²SCAN+rVV10": 1.13}, "top_over_the_solid_metal_eV": {"r²SCAN+rVV10": 3.87}, "deepest_minimum_over_an_adatom_on_the_perfect_sheet_eV": {"r²SCAN+rVV10": -0.02, "HSE06+rVV10": 0.0, "rev-vdW-DF2": 0.0, "RPBE": 0.05}, "top_over_an_adatom_on_the_perfect_sheet_eV": {"r²SCAN+rVV10": 2.72, "HSE06+rVV10": 3.1, "rev-vdW-DF2": 2.91, "RPBE": 2.96}}, "agreement": {"barrier_from_above": "The 4 functionals span 0.35 eV (13% of r²SCAN+rVV10's value), and agree on the sign.", "binding_energy": "The 4 functionals span 0.36 eV (189% of r²SCAN+rVV10's value), and differ in sign.", "top_over_the_free_atom": "The 4 functionals span 0.53 eV (21% of r²SCAN+rVV10's value), and agree on the sign."}, "rates": {"about": "log₁₀ of the passages a second of an atom at the upper landing, by Arrhenius's law with an assumed, and not calculated, attempt frequency of 10¹³ per second. It leaves out getting away on the far side, and the atom's leaving by easier ways.", "at_100_C": {"r²SCAN+rVV10": -24.0, "HSE06+rVV10": -28.7, "rev-vdW-DF2": -26.3, "RPBE": -26.3, "spread_in_decades": 4.7}, "at_400_C": {"r²SCAN+rVV10": -7.5, "HSE06+rVV10": -10.1, "rev-vdW-DF2": -8.8, "RPBE": -8.8, "spread_in_decades": 2.6}}, "landing_from_above": {"height_A": 2.85, "nearest_neighbours_A": {"O": [3.43, 3.43, 3.43, 3.44]}, "guest_hirshfeld_moment_muB": 0.0, "guest_bader_charge_e": 0.05, "largest_move_of_a_sheet_atom_A": 0.04, "cell_moment_muB": {"r²SCAN+rVV10": 0.0, "HSE06+rVV10": 0.0, "rev-vdW-DF2": 0.0, "RPBE": 0.0}, "work_function_of_the_upper_face_eV": 4.11}, "top_of_the_path": {"height_A": -2.11, "nearest_neighbours_A": {"O": [2.37]}, "guest_hirshfeld_moment_muB": 0.2, "guest_bader_charge_e": 0.31, "sheet_bonds_opened": ["C–O from 1.38 to 2.62 Å"], "largest_move_of_a_sheet_atom_A": 1.87, "cell_moment_muB": {"r²SCAN+rVV10": 1.01, "HSE06+rVV10": 1.0, "rev-vdW-DF2": 1.0, "RPBE": 1.0}, "about_the_moments": "On the finer k-mesh r²SCAN+rVV10 gives the cell 1.72 μB, so these moments, and the splitting of any levels, come partly from the coarser one.", "work_function_of_the_upper_face_eV": 4.1, "energy_of_bending_the_sheet_alone_eV": 2.88}, "path": {"about": "From above to below, in r²SCAN+rVV10, without the finer mesh. Energies count from the landing from above, and the images' include the smearing's entropy.", "steps": [{"minimum_eV": 0.0, "height_A": 2.85, "nearest_neighbours_A": {"O": [3.43, 3.43, 3.43, 3.44]}}, {"hop": "climbed", "top_eV": 2.19, "images_height_A": [2.85, 2.97, 2.84, 2.51, 2.14, 1.95, 1.75, 1.25, 0.82], "images_eV": [0.0, 0.01, 0.06, 0.28, 1.07, 2.2, 2.1, 2.07, 2.02], "images_cell_moment_muB": [0, 0, 0, 0, 0, 0, 0, 0, 0]}, {"minimum_eV": 2.02, "height_A": 0.82, "nearest_neighbours_A": {"C": [2.07], "O": [2.12]}}, {"hop": "climbed", "top_eV": 2.76, "images_height_A": [0.82, 0.23, -0.58, -0.77, -1.37, -2.11, -2.8, -2.87, -2.85], "images_eV": [2.02, 2.08, 2.12, 2.13, 2.26, 2.76, 2.53, 0.05, 0.0], "images_cell_moment_muB": [0.0, 0.0, 0.0, 0.0, 0.0, 1.0, 1.0, 0.0, 0.0]}, {"minimum_eV": 0.0, "height_A": -2.85, "nearest_neighbours_A": {"O": [3.43, 3.43, 3.43, 3.44]}}], "crosses_this_far_from_the_axis_A": 0.8, "higher_paths_tops_eV": [3.05]}, "structures": {"about": "Cartesian positions in Å, from r²SCAN+rVV10, of the guest and of 24 of the sheet's atoms about its way.", "cell": [[14.728, 0.0, 0.0], [-7.364, 12.755, 0.0], [0.0, 0.0, 14.0]], "empty": ["C -1.78 2.49 0.00", "O -0.58 1.81 0.00", "C -1.82 3.88 0.00", "C 1.82 -3.88 0.00", "O 0.58 -1.81 0.00", "C 1.78 -2.49 0.00", "O 1.86 0.41 0.00", "C 3.04 -0.30 0.00", "C 0.63 2.48 0.00", "C 1.84 1.78 0.00", "C -0.59 4.62 0.00", "C 0.63 3.90 0.00", "C 2.98 -1.72 0.00", "C 4.27 0.37 0.00", "C 3.06 2.49 0.00", "C 4.30 1.79 0.00", "C -4.27 -0.37 0.00", "C -3.06 -2.49 0.00", "C -3.04 0.30 0.00", "O -1.86 -0.41 0.00", "C -2.98 1.72 0.00", "C -0.63 -3.90 0.00", "C -1.84 -1.78 0.00", "C -0.63 -2.48 0.00"], "landing_from_above": ["Cd 0.01 0.03 2.84", "C -1.78 2.49 -0.02", "O -0.58 1.81 -0.04", "C -1.82 3.88 -0.02", "C 1.82 -3.88 0.00", "O 0.58 -1.81 -0.01", "C 1.78 -2.49 0.00", "O 1.86 0.41 -0.03", "C 3.05 -0.30 0.00", "C 0.63 2.49 -0.02", "C 1.84 1.79 -0.02", "C -0.59 4.62 -0.01", "C 0.63 3.90 -0.01", "C 2.98 -1.72 0.00", "C 4.27 0.37 0.00", "C 3.07 2.49 -0.01", "C 4.30 1.79 -0.01", "C -4.27 -0.37 0.02", "C -3.07 -2.49 0.02", "C -3.05 0.30 0.00", "O -1.86 -0.41 -0.01", "C -2.98 1.72 -0.01", "C -0.63 -3.90 0.00", "C -1.84 -1.79 0.01", "C -0.63 -2.49 0.00"], "top_of_the_path": ["Cd 0.42 0.53 -2.28", "C -1.96 2.51 -0.78", "O -1.26 2.09 -1.72", "C -1.85 3.90 -0.32", "C 1.83 -3.88 0.05", "O 0.59 -1.80 0.01", "C 1.80 -2.48 0.06", "O 1.93 0.40 0.23", "C 3.09 -0.31 0.17", "C 0.76 2.45 -0.09", "C 1.92 1.78 0.13", "C -0.61 4.57 -0.22", "C 0.65 3.85 -0.13", "C 3.01 -1.73 0.11", "C 4.32 0.36 0.19", "C 3.13 2.49 0.18", "C 4.34 1.78 0.21", "C -4.28 -0.38 -0.01", "C -3.05 -2.49 -0.02", "C -3.07 0.32 -0.16", "O -1.86 -0.38 -0.19", "C -3.06 1.72 -0.26", "C -0.62 -3.89 0.04", "C -1.83 -1.76 -0.07", "C -0.61 -2.47 -0.01"]}, "run_times": ["relaxation with r²SCAN+rVV10 in our DFT code (2 atoms): 4 s on 8 vCPUs (AMD EPYC).", "starting structures, relaxed by the learned potential PET-MAD-S 1.6 (70 atoms): 58 s on 4 vCPUs (AMD EPYC).", "r²SCAN+rVV10 relaxations in our DFT code, with searches for lower electronic states, 8 runs (70 to 71 atoms): 95 to 840 s each on 16 vCPUs (AMD EPYC, Intel Xeon).", "a search for resting places and paths, by the learned potential PET-MAD-S 1.6 (71 atoms): 871 s on 8 vCPUs (AMD EPYC).", "r²SCAN+rVV10 climbing elastic band in our DFT code, with a search for lower electronic states at its top, 5 runs (71 atoms): 408 to 7,255 s each on 16 vCPUs (AMD EPYC, Intel Xeon).", "single points in our DFT code, with searches for lower electronic states, by r²SCAN+rVV10, rev-vdW-DF2, RPBE, 4 runs (1 to 71 atoms): 30 to 1,498 s each on 16 vCPUs (AMD EPYC, Intel Xeon).", "HSE06+rVV10 single point in our DFT code, started from r²SCAN+rVV10's, with searches for lower electronic states, 3 runs (1 to 71 atoms): 18 to 47 s each on one H100.", "single points in our DFT code, with searches for lower electronic states, by r²SCAN+rVV10 (70 atoms): 251 s on 16 vCPUs (Intel Xeon).", "HSE06+rVV10 single point in our DFT code, started from r²SCAN+rVV10's, with searches for lower electronic states (70 atoms): 37 s on one H200.", "r²SCAN+rVV10 relaxation of the solid metal in our DFT code (2 atoms): 16 s on 8 vCPUs (Intel Xeon)."]}